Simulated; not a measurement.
{"formula": "MgAlCrO4", "space_group": "Imma", "property": "orbital make-up of the electronic states", "method": {"name": "r²SCAN+U (U = 1 eV on Cr), with Löwdin's projections of the states", "program": "our DFT code", "known_error": "In our tests on eleven compounds of Cr to Ni, VASP's U, which acts on other orbitals than our DFT code's, gave the d states 1 to 9 points more of the valence edge, in one made the lowest empty state another band's, and moved the d states' centre up by up to 0.4 eV and the anion's p down by up to 0.6 in the five where those were compared, while another choice of orbitals often changes a share by 10 to 60% of itself."}, "notes": ["Our DFT code projects the states on free atoms' orbitals, made orthogonal by Löwdin's method, and our own script averages over energy, so counts and shares are approximate.", "A shell's centre is the mean energy of the middle 80% of its filled states, over all its element's atoms, and its marks are the means around their 10% and 90% points. Its count includes its share of the bonds, so a formally empty shell has one too.", "What a shell has below the lowest energy that is counted, as in the 2s bands of N, O and F, is left out, so its count can be short.", "Energies are from the valence-band top, and states are counted down to −12 eV. A shell may have gaps between its marks, so its centre is a mean and needn't be a level. Weight in a distant band can pull a mark far out, and the centre too.", "The U lowers the filled states of the shell that it acts on and raises the empty ones, so these figures depend on its size.", "The shares of the highest filled and the lowest empty state are means over any states that are degenerate with them. Those within 0.3 eV can differ, since a flatter band nearby can outweigh that state.", "The rest of the states lies in shells that aren't named, such as most elements' outer s, or in no orbital, as between the atoms. Most metals' empty p shells aren't projected on, so their neighbours' counts and shares take in part of that weight.", "The remaining notes are on the crystal's structure and ground state.", "In our tests on oxides, the gap in r²SCAN with a U missed measured ones by 0.5 eV on average, and was about as often too wide as too narrow.", "r²SCAN+U can choose the wrong magnetic order, or give one to a crystal that really has none."], "values": {"filled_shells": {"Al 3p": {"electrons_per_atom": 0.6, "centre_eV": -4.66, "lower_mark_eV": -5.7, "upper_mark_eV": -2.4}, "Cr 3d": {"electrons_per_atom": 4.1, "centre_eV": -1.97, "lower_mark_eV": -5.4, "upper_mark_eV": -0.2}, "O 2p": {"electrons_per_atom": 5.2, "centre_eV": -3.42, "lower_mark_eV": -5.7, "upper_mark_eV": -1.7}}, "shares_within_0.3_eV_of_the_valence_band_top_percent": {"Cr 3d": 65, "O 2p": 31, "Al 3p": 1, "the rest": 3}, "shares_within_0.3_eV_of_the_conduction_band_bottom_percent": {"Cr 3d": 72, "O 2p": 17, "Al 3p": 1, "the rest": 10}, "shares_of_the_highest_filled_state_percent": {"Cr 3d": 61, "O 2p": 36, "the rest": 2}, "shares_of_the_lowest_empty_state_percent": {"Cr 3d": 73, "O 2p": 10, "Al 3p": 3, "the rest": 14}}, "structure": {"cell": {"a": 5.765, "b": 5.825, "c": 8.265}, "sites": [["Mg", "4e", 0, 0.25, 0.6254], ["Al", "4c", 0.25, 0.25, 0.25], ["Cr", "4a", 0, 0, 0], ["O", "8h", 0, 0.0296, 0.2412], ["O", "8i", 0.2331, 0.25, 0.0198]], "relaxed_in": "r²SCAN+U (U = 1 eV on Cr)", "starting_structure": "a calculated one, made by putting other elements into a structure from the Materials Project or the Crystallography Open Database and relaxing it with the learned potential PET-OMat"}, "ground_state": {"method": "r²SCAN+U", "program": "our DFT code", "energy_above_hull_meV_per_atom": 2, "magnetic_order": "antiferromagnetic"}, "run_times": {"this_property": ["Our DFT code, r²SCAN+U single point with density of states (28 atoms, 75 k-points, 700-point k-mesh for the density of states, spin-polarised): 68 s on 16 vCPUs (AMD EPYC)."]}}